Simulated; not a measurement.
{"formula": "GdPdP", "space_group": "P6_3/mmc", "property": "Bader charges", "method": {"name": "r²SCAN, with Bader's analysis of the density", "program": "our DFT code", "known_error": "In our tests on over 100 crystals, our DFT code's and VASP's mean charges of an element differed by 0.01 e in the median, and by about 0.3 e at most, in perchlorates, where our DFT code's match a calculation with all the electrons."}, "notes": ["A Bader charge is not an oxidation state: in a salt it's usually smaller, and in an alloy it also counts how the atoms share the space.", "Our own script averages the atoms' charges, and gives any maximum of the density on a bond between two like atoms of a non-metal or metalloid to those atoms.", "Electrons between the atoms, as in an electride, count as an atom's unless the density has a maximum there.", "The remaining notes are on the crystal's structure and ground state.", "r²SCAN can choose the wrong magnetic order in a metal."], "caution": "The crystal's structure or ground state is in some doubt; see the notes after the results.", "structure": {"cell": {"a": 4.168, "c": 7.653}, "sites": [["Gd", "2a", 0, 0, 0], ["Pd", "2c", "1/3", "2/3", 0.25], ["P", "2d", "1/3", "2/3", 0.75]], "relaxed_in": "r²SCAN", "starting_structure": "a calculated one from the Materials Project"}, "values": {"mean_charges_e": {"Gd": 1.71, "Pd": -0.67, "P": -1.04}, "mean_basin_volumes_Å3": {"Gd": 16.7, "Pd": 19.9, "P": 20.9}}, "ground_state": {"method": "r²SCAN", "program": "our DFT code", "energy_above_hull_meV_per_atom": 0, "magnetic_order": "ferromagnetic"}, "notes_on_the_results": {"notes": ["The remaining notes are on the crystal's structure and ground state.", "Learned potentials relaxed some other structures of this formula and put them higher, and DFT didn't calculate them, so one may still be lower."]}, "run_times": {"this_property": ["Our DFT code, r²SCAN single point with Bader charges (6 atoms, 1,152 k-points, spin-polarised): 75 s on 4 vCPUs (AMD EPYC)."]}}